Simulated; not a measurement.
{"formula": "LaTiO2N", "space_group": "P1", "property": "relaxed structure and formation energy", "method": {"name": "r²SCAN", "program": "dft", "known_error": "On oxides and halides in our tests, it missed measured formation enthalpies by 0.07 eV per atom and volumes by 1% on average. Its competing phases and elements may have used any of our builds. Put on one zero, their energies agreed within 0.13 meV per atom in nine of ten, but about one magnetic run in fifty ended in another state."}, "notes": ["A learned potential took the relaxation's first steps, and DFT finished it. No distortion of lower symmetry was looked for, except any that an order of spins or orbitals brings, so the crystal may be unstable against one.", "The hull is built from a list of measured and predicted phases of these elements, in the same method. Most of those were relaxed by a learned potential and then loosely by DFT, which in a few left the potential's cell as it was.", "In our tests the cohesive energies of 22 transition metals missed by 0.4 eV per atom on average, and a compound carries its elements' errors in proportion.", "A label such as La1 counts that element's sites, in the structure's order."], "caution": "Some of these results are doubtful; see the notes after them.", "values": {"formation_energy_eV_per_atom": -2.965, "energy_above_hull_meV_per_atom": 28, "cohesive_energy_eV_per_atom": 6.78, "band_gap_eV": 0.69, "gap_is_direct": true, "least_direct_gap_eV": 0.69, "density_g_per_cm3": 6.28, "volume_Å3_per_atom": 12.31, "magnetic_order": "none", "dimensions_of_bonding": 3, "is_polar": true, "nearest_neighbours_Å": {"Ti–N": 1.81, "Ti–O": 1.9, "La–O": 2.39}, "neighbours": {"La1": "6 O at 2.39 to 3.05 Å and 5 N at 2.58 to 3.05 Å [1 more O at 3.30 Å]", "La2": "7 O at 2.43 to 3.04 Å and 3 N (1 at 2.49, 1 at 2.77 and 1 at 2.84 Å) [2 more O at 3.16 to 3.20 Å]", "La3": "9 O at 2.50 to 3.13 Å and 3 N (1 at 2.57, 1 at 2.60 and 1 at 2.78 Å) [distorted LaO₉N₃ cuboctahedron]", "La4": "7 O (3 at 2.48 to 2.59 and 4 at 2.99 to 3.22 Å) and 5 N at 2.56 to 3.01 Å [distorted LaO₇N₅ cuboctahedron]", "Ti1": "1 N at 1.81 Å and 5 O at 2.00 to 2.14 Å [TiNO₅ octahedron, uneven bonds, angles 83 to 97°]", "Ti2": "6 O at 1.90 to 2.02 Å [TiO₆ octahedron, angles 86 to 93°]", "Ti3": "3 N (1 at 1.93, 1 at 1.98 and 1 at 2.00 Å) and 3 O (1 at 1.99, 1 at 2.03 and 1 at 2.14 Å) [TiN₃O₃ octahedron, angles 86 to 94°]", "Ti4": "4 N at 1.91 to 2.08 Å and 2 O at 2.01 and 2.12 Å [TiN₄O₂ octahedron, angles 86 to 95°]", "O1, O3, O5 and O7": "2 Ti at 1.99 to 2.14 Å (151 to 156° apart) and 4 La (2 at 2.39 to 2.63 and 2 at 2.97 to 3.30 Å)", "O2 and O8": "2 Ti at 1.97 to 2.04 Å (167 to 170° apart) and 4 La at 2.66 to 3.06 Å", "O4": "2 Ti at 1.94 and 2.07 Å (163° apart) and 3 La (1 at 2.59, 1 at 2.72 and 1 at 3.03 Å)", "O6": "2 Ti at 1.90 and 2.14 Å (159° apart) and 4 La (2 at 2.52 to 2.61 and 2 at 3.05 to 3.13 Å)", "N1 and N2": "2 Ti at 1.98 to 2.02 Å (172 to 174° apart) and 4 La at 2.56 to 2.84 Å", "N3": "2 Ti at 1.91 and 1.93 Å (160° apart) and 4 La (2 at 2.49 to 2.57 and 2 at 2.93 to 3.01 Å)", "N4": "2 Ti at 1.81 and 2.08 Å (164° apart) and 4 La at 2.58 to 3.05 Å"}, "shortest_distances_of_other_pairs_Å": {"La–Ti": 3.31, "La–La": 3.69, "Ti–Ti": 3.78}, "lowest_mixture_of_other_formulas": [{"formula": "La2TiO5", "space_group": "Pnma", "share_of_atoms": 0.4, "formation_energy_eV_per_atom": -3.678, "structure_is_from": "the Materials Project"}, {"formula": "Ti8N9", "space_group": "P-1", "share_of_atoms": 0.319, "formation_energy_eV_per_atom": -1.872, "structure_is_from": "our own calculations"}, {"formula": "La2O3", "space_group": "P-3m1", "share_of_atoms": 0.25, "formation_energy_eV_per_atom": -3.683, "structure_is_from": "the Materials Project"}, {"formula": "N2", "space_group": "Pa-3", "share_of_atoms": 0.031, "formation_energy_eV_per_atom": -0.016, "structure_is_from": "the Materials Project"}], "energy_above_that_mixture_meV_per_atom": 24}, "structure": {"cell": {"a": 5.589, "b": 5.604, "c": 7.863, "alpha": 89.87, "beta": 89.88, "gamma": 88.98}, "sites": [["La", "1a", 0, 0, 0], ["La", "1a", 0.0037, 0.9974, 0.4745], ["La", "1a", 0.495, 0.4955, 0.4725], ["La", "1a", 0.4972, 0.4913, 0.0036], ["Ti", "1a", -0.0016, 0.5002, 0.7458], ["Ti", "1a", 0.5023, 0.9956, 0.7341], ["Ti", "1a", 0.5106, 0.9865, 0.2393], ["Ti", "1a", 0.9926, 0.5045, 0.2356], ["O", "1a", 0.0514, 0.4282, 0.4814], ["O", "1a", 0.2447, 0.757, 0.7124], ["O", "1a", 0.2471, 0.229, 0.183], ["O", "1a", 0.2711, 0.2499, 0.7762], ["O", "1a", 0.4622, 0.0512, 0.4854], ["O", "1a", 0.5413, 0.9355, 0.9708], ["O", "1a", 0.7419, 0.7328, 0.6766], ["O", "1a", 0.7669, 0.2232, 0.7341], ["N", "1a", 0.2648, 0.7326, 0.2385], ["N", "1a", 0.743, 0.2484, 0.2198], ["N", "1a", 0.7603, 0.7512, 0.279], ["N", "1a", 0.9696, 0.5432, 0.9729]], "relaxed_in": "r²SCAN", "before_relaxation": {"source": "a calculated one from the Alexandria database", "space_group": "P1", "cell": {"a": 5.616, "b": 5.637, "c": 7.928, "alpha": 89.86, "beta": 89.92, "gamma": 89.23}, "sites": [["La", "1a", 0, 0, 0], ["La", "1a", 0.004, 0.9935, 0.4734], ["La", "1a", 0.4933, 0.4967, 0.4706], ["La", "1a", 0.5003, 0.4907, 0.0042], ["Ti", "1a", 0.0013, 0.4999, 0.7435], ["Ti", "1a", 0.5054, 0.9959, 0.7333], ["Ti", "1a", 0.5114, 0.9861, 0.2386], ["Ti", "1a", 0.9936, 0.5025, 0.2334], ["O", "1a", 0.0541, 0.4173, 0.4769], ["O", "1a", 0.2453, 0.758, 0.7008], ["O", "1a", 0.2551, 0.228, 0.1759], ["O", "1a", 0.2837, 0.2535, 0.7748], ["O", "1a", 0.4716, 0.0568, 0.4818], ["O", "1a", 0.5419, 0.9246, 0.9667], ["O", "1a", 0.7431, 0.724, 0.6709], ["O", "1a", 0.781, 0.2118, 0.7372], ["N", "1a", 0.2677, 0.7315, 0.2403], ["N", "1a", 0.751, 0.2422, 0.2096], ["N", "1a", 0.762, 0.7465, 0.2766], ["N", "1a", 0.9772, 0.5474, 0.97]]}}, "notes_on_the_results": {"notes": ["With a gap as narrow as this crystal's, r²SCAN can put the wrong valley lowest, as it does in Ge.", "Through its 6 to 9 O and 3 to 5 N, each La shares faces with 5 to 6 La and 4 to 8 Ti, edges with 0 to 1 La and 0 to 4 Ti, and corners with 9 to 11 La. Through its 2 to 6 O and 0 to 4 N, each Ti shares faces with 5 to 8 La, edges with 0 to 3 La, and corners with 6 Ti (Ti–N/O–Ti 151 to 174°).", "The formation energy is relative to double hcp La, ω-Ti (lower in r²SCAN than its usual form), O₂ molecules and N₂ molecules.", "The crystal lies 28 meV per atom above another structure of this formula, one from the Materials Project in space group I2_12_12_1. That structure has a formation energy of −2.993 eV per atom and 12.3 Å³ per atom, and is listed with 10 atoms in its primitive cell. On its own mesh of k-points, that structure's gap is 1.6 eV in r²SCAN.", "No moments survive from a start with parallel spins.", "The band gap is direct, at the zone-boundary point k = (0, 0, 0.5). Here k is in the reciprocal axes of the conventional cell.", "At its size, the gap in r²SCAN is typically 20 to 40% too narrow, by our tests, and can be under half the real one."]}, "run_times": {"relaxation_and_ground_state": ["The learned potential PET-MAD, first guess at the structure, which DFT may not use (20 atoms): 19 s on 4 vCPUs (AMD EPYC).", "r²SCAN single point, 3 runs (20 atoms): from 15 s (36 k-points, spin-polarised) to 36 s (192 k-points) on 16 vCPUs (Intel Xeon), summing to 84 s.", "r²SCAN relaxation (20 atoms, 72 k-points, 7 steps): 78 s on 16 vCPUs (Intel Xeon).", "r²SCAN single point with band energies, 2 runs (20 atoms, 96 k-points): 10 s (bands at 33 k-points) and 2.0 min (bands at 275 k-points) on 16 vCPUs.", "Together these used 79 vCPU-minutes."]}}